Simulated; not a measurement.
{"formula": "Ru2TiSn", "space_group": "Fm-3m", "property": "point defect", "of": {"defect": "Sb on Sn's site"}, "method": {"name": "r²SCAN supercell at one k-point, searched from several starting structures in PBEsol, corrected for its size, and set against HSE06's band edges", "program": "VASP 6.6.1, with our DFT code for the band edges and the permittivity, and pydefect 0.10.1 for the correction"}, "notes": ["Only the nearest neighbours are listed, so longer bonds may be left out.", "The remaining notes are on the crystal's structure and ground state.", "In an intermetallic compound, boride, carbide or silicide of a transition metal, the gap in r²SCAN can be too wide as well as too narrow."], "caution": "Some of these results are doubtful; see the notes after them.", "structure": {"cell": {"a": 6.252}, "sites": [["Ru", "8c", 0.25, 0.25, 0.25], ["Ti", "4a", 0, 0, 0], ["Sn", "4b", 0.5, 0.5, 0.5]], "relaxed_in": "r²SCAN", "starting_structure": "a calculated one from the Materials Cloud three-dimensional crystals database, as copied in the data set Massive Atomic Diversity"}, "values": {"host_band_gap_eV": 0.67, "stable_charges": [1, 0], "further_charges_may_be_stable": true, "transition_levels": [{"charges": "+1/0", "above_valence_band_eV": 0.67, "below_conduction_band_eV": 0.0, "kind": "shallow donor"}], "formation_energy_with_fermi_level_at_valence_band_top_eV": {"+1": -0.05, "0": 0.61}, "formation_energy_with_fermi_level_in_mid_gap_eV": 0.28, "growth_for_these_energies": {"favours_the_defect": "most", "chemical_potentials_from_elements_at_0_K_eV": {"Sb": -0.43, "Sn": -0.76}, "in_equilibrium_with": ["elemental Ru", "solid Ti₂Ru₃Sb₂ from OQMD"]}}, "ground_state": {"method": "r²SCAN", "program": "our DFT code", "energy_above_hull_meV_per_atom": 0, "magnetic_order": "none"}, "notes_on_the_results": {"notes": ["Charges from +1 to −1 were calculated, in a supercell of 52 atoms whose images lie 9.9 Å apart. There, at one mean-value k-point, away from Γ, VASP relaxed ten defect structures with PBEsol, and then, with r²SCAN, the best at each charge that the defect held. A relaxation stops, often at its first step in the second functional, once it is predicted to gain under 4 meV more in the first or 8 meV in the second, and that gain is counted. One that runs out of steps may have up to 50 meV left. The size correction (after Kumagai and Oba) uses a static permittivity of 58, from our DFT code's perturbation theory with r²SCAN. That functional gives this crystal a direct gap of only 0.23 eV, so the permittivity is a rough one, from a coarse k-mesh that avoids the points of high symmetry.", "Aligned by the mean electrostatic potential, HSE06's valence-band top lies 0.22 eV below r²SCAN's, and its conduction-band bottom 0.29 eV above r²SCAN's, whose gap is 0.16 eV with the supercell's settings. These values leave out spin–orbit coupling, which hardly changes the ground state's gap. Unless it is said below, a deep level stays put while those edges move, so its depth changes by that edge's shift.", "The level (+1/0) is shallow: no deeper state of its electron was found by a search that began in PBEsol, and a hydrogen-like model with a calculated band mass of 0.69 free-electron masses binds it by under 0.01 eV.", "At a charge of +1, it has 8 Ru at 2.69 Å and 6 Ti at 3.14 Å, where Sn had 8 Ru at 2.71 Å and 6 Ti at 3.13 Å.", "This method can miss carriers that trap themselves on low-spin Co in its oxides, so it may miss one on Ru here, and a shallow level may in truth be deep. At a charge of −1 the extra electrons spread widely from each of the search's usual starting structures that settled in PBEsol, whose conduction band lies too low. So four distorted starting structures were relaxed again at a k-point where that band lies 0.22 eV higher. None gave a settled structure with those electrons localised in the gap. A DX centre isn't ruled out.", "With the Fermi level less than 0.05 eV above the valence-band top its energy is below zero, so it would form until it had pushed the Fermi level back."], "on_the_method": {"known_error": "Twenty donors' levels were 0.15 eV from measured ones on average, but the seven deeper than 0.1 eV were 0.4 off and the worst 1.4; formation energies were 0.5 eV off for Schottky and Frenkel pairs, nearly all in halides, and a like calculation of neutral oxygen vacancies was 0.8 eV off."}}, "run_times": {"this_property": ["Our DFT code, r²SCAN single point (4 atoms, 5×5×5 k-mesh): 4 s on 4 vCPUs (Intel Xeon Platinum 8259CL).", "Our DFT code, HSE06 single point (4 atoms, 6×6×6 k-mesh): 9 s on 16 vCPUs (AMD EPYC).", "Our DFT code, HSE06 single point with band energies (4 atoms, 6×6×6 k-mesh, bands at 2 k-points): 22 s on 16 vCPUs (AMD EPYC).", "Our DFT code, r²SCAN single point with band energies (4 atoms, 7×7×7 k-mesh, bands at 4 k-points): 4 s on 4 vCPUs (AMD EPYC).", "Our DFT code, r²SCAN DFPT permittivity and Born charges with their ground state (4 atoms, 5×5×5 k-mesh): 42 s on 4 vCPUs (AMD EPYC).", "Our DFT code, r²SCAN DFPT Γ-point phonons with their ground state (4 atoms, 5×5×5 k-mesh): 69 s on 4 vCPUs (AMD EPYC).", "pydefect, finite-size charge corrections, 9 runs: 2 to 3 s each on 4 vCPUs (AMD EPYC), summing to 20 s.", "Its runs, timed or not, include those on the perfect crystal, and any on an element, but not those behind its hull of competing phases."]}}